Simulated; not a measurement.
{"material": "amorphous SiO₂/largely crystalline HfO₂ with an oxide layer of 50% Be and 50% C, at 3.6×10¹⁴ cations/cm²", "family": "thinner and thicker dipole layers between amorphous silica and largely crystalline hafnia", "design": {"dopant": "Be", "codopant": "C", "share": 50, "cations": 4}, "added_cations_1e14_per_cm2": {"Be": 1.81, "C": 1.81}, "method": "Learned potentials made this structure. NEP89 quenched the two films, and PET-MAD relaxed them, and then, with every mass set to 25 u, melted the middle of the stack at 5000 K, held it at 3200 K for 4.5 ps, cooled it to 1400 K in 9 ps and then to 100 K, and relaxed it. r²SCAN at 500 eV (PAW, Γ point, dipole correction) then relaxed it for up to 12 steps, towards 0.12 eV/Å. Atoms tagged 0 stayed where the potentials put them, and those tagged 2 moved as one body. The undoped stacks' and crystalline oxides' values were calculated beforehand in the DFT code, with the same PAW files. A threshold shift is the vacuum step of a blank, which is the same stack with a layer of HfO₂, less this stack's. In trials with C alone, at eight cations a cell, no chain of bonds joined the silica to the hafnia in 12 of 16 cells. The shift of such a cell is that of two separate faces with the oxide between them, and not of a bonded gate stack. About half of the carbon was free CO₂. The blank's layer has as many cations as this one. What HSE06 adds to the blank is taken from a blank with eight. No cell was tested for whether bonds still join the silica to the hafnia.", "check_against_measurements": "At this dose the method failed its check. With La, Al and Y, mean shifts from the blank were 0.165 V off, where predicting no shift gives 0.166, though the three came out in the measured order. From the stack with no layer, which wasn't the check's zero, they were 0.05 V off. The measured values were interpolated or scaled from other doses, and the other elements and quantities are unchecked at this one. No measured shift was compared for Be. No measured shift was compared for C.", "limits": "There is no silicon channel, gate metal or fixed charge, and the layer was put at the interface by hand. The potentials have no explicit long-range electrostatics. PET-MAD's energies favour large dipoles more than r²SCAN's do, so it probably exaggerates differences between layers. The slab's free faces can set its gap. The melt's height is fixed by an assumed volume for each oxide, which the added thickness mostly repeats.", "note": "This is one small glass. Its step scatters from glass to glass by 0.6 to 1.2 V, depending on the layer, so only the mean of many is a prediction. A state's shares are as the DFT code divides it among the atoms, and another division would give other shares.", "zero_of_the_shifts": "The blank only adds HfO₂ to HfO₂, which should shift nothing, yet its vacuum step lies 0.21 ± 0.05 V from that of the stack with no layer, for an unknown cause. So the zero of these shifts is unsure by about that much, and those from the blank were mostly more negative than the measured ones. This layer's mean shift is negative from the blank and positive from the stack with no layer, so the calculation doesn't show which way it moves a threshold.", "threshold_shift_of_all_cells_V": {"mean": -0.078, "standard_error": 0.097, "cells": 120, "mean_from_the_stack_with_no_layer": 0.145}, "r2SCAN": {"vacuum_step_hafnia_less_silica_eV": -1.186, "slab_gap_eV": 4.436, "highest_filled_state_shares": {"O": 0.95, "Si": 0.0, "Hf": 0.04, "Be": 0.0, "C": 0.01}, "lowest_empty_state_shares": {"O": 0.4, "Si": 0.0, "Hf": 0.6, "Be": 0.0, "C": 0.0}, "threshold_shift_V": -0.194, "largest_force_left_eV_per_angstrom": 0.079, "dopants": {"Be": {"effective_coordination_number": 2.99, "oxygen_bond_angstrom": 1.548, "share_of_its_oxygens_on_Si": 0.2, "share_of_its_oxygens_on_Hf": 0.8}, "C": {"effective_coordination_number": 2.41, "oxygen_bond_angstrom": 1.222, "share_of_its_oxygens_on_Si": 0.2, "share_of_its_oxygens_on_Hf": 0.4}}, "Si_O_Si_bridges": 45, "oxygens_on_one_Si": 6, "O_O_bonds": 0}, "structure_from_the_learned_potentials": {"cell_angstrom": [10.5, 10.5, 28.0], "elements": "O O Si O O O O O O O Si O O O Si Si O O Si Si O O Si Si O O Si O Si Si O Si Si Si Si Si O Si Si O Si O Si O O O O O Si O O O O O O Si O O O O O O O Si O O Si O O O O O Hf O O Hf O O O O O Hf Hf Hf O Hf O O O O Hf O O O Hf O O Hf Hf O O O O O O O Hf O O O Hf Hf Hf O O O O O O O O Hf O O O Hf Hf Hf O Hf O Hf O O Hf O O O O Hf Hf Hf O O O Be O O Be C O C O O", "tags": "0101110100101101000010010111110001110000000001010000111101111101111110002112122122111122222122111122112112122111211221212211211212222112112212211111111111", "positions_angstrom": [[8.918, 8.432, 8.525], [1.435, 1.673, 15.24], [9.775, 1.052, 7.291], [8.141, 10.247, 10.238], [9.792, 7.866, 10.878], [5.694, 0.366, 11.092], [4.837, 8.443, 8.123], [0.216, 7.326, 13.344], [6.283, 1.078, 8.739], [0.777, 1.049, 6.704], [6.548, 8.077, 12.652], [5.702, 6.305, 5.695], [0.928, 0.096, 10.963], [4.788, 6.569, 10.092], [7.134, 6.383, 6.567], [2.233, 9.625, 11.202], [3.78, 4.45, 5.44], [2.109, 9.531, 5.579], [1.842, 8.138, 6.42], [5.511, 2.351, 8.093], [3.196, 10.176, 12.387], [2.535, 3.349, 7.393], [4.111, 5.93, 6.09], [7.904, 3.871, 10.563], [6.579, 3.515, 7.87], [1.787, 8.087, 11.421], [0.57, 1.407, 10.038], [4.518, 4.39, 11.77], [0.614, 7.967, 14.772], [8.547, 8.647, 10.159], [4.159, 5.885, 7.714], [8.142, 3.76, 7.592], [2.794, 3.078, 8.962], [1.326, 4.051, 11.243], [3.874, 3.326, 12.834], [0.478, 7.167, 11.77], [8.94, 2.442, 6.992], [2.239, 0.499, 6.277], [9.228, 8.556, 6.934], [8.087, 7.658, 6.165], [5.133, 6.892, 8.558], [8.111, 5.044, 6.567], [3.501, 2.99, 6.129], [4.367, 2.756, 9.162], [4.866, 2.257, 6.619], [0.258, 2.803, 10.888], [2.849, 6.98, 5.772], [6.696, 4.929, 10.554], [3.508, 9.333, 8.452], [3.264, 0.193, 7.558], [6.653, 6.576, 8.109], [2.259, 8.384, 7.989], [7.302, 8.148, 11.174], [4.684, 0.243, 15.673], [4.499, 1.788, 12.828], [4.74, 0.209, 12.38], [0.204, 7.961, 6.477], [2.253, 4.253, 9.913], [7.507, 2.3, 10.698], [5.7, 6.676, 12.466], [5.528, 9.376, 13.084], [2.264, 3.422, 12.449], [8.663, 4.085, 9.103], [6.948, 0.851, 10.207], [3.311, 9.668, 9.988], [8.666, 4.277, 11.997], [5.421, 5.622, 11.254], [1.973, 1.739, 9.328], [0.724, 5.556, 11.487], [9.102, 10.183, 6.682], [2.8, 1.732, 5.346], [9.939, 0.973, 8.911], [10.345, 7.97, 22.227], [4.962, 10.119, 18.842], [7.115, 0.661, 17.353], [6.845, 2.722, 22.229], [10.446, 10.384, 17.062], [1.598, 4.016, 22.601], [3.345, 1.247, 20.84], [3.832, 7.764, 17.466], [10.344, 9.222, 20.643], [3.345, 2.721, 22.227], [4.465, 8.543, 15.757], [10.37, 1.359, 18.478], [1.998, 7.318, 15.402], [7.896, 7.429, 15.892], [8.595, 1.577, 22.654], [3.345, 6.498, 20.842], [6.846, 6.497, 20.841], [8.594, 9.266, 22.601], [8.596, 5.385, 21.129], [8.835, 10.444, 19.085], [10.346, 6.5, 20.838], [1.594, 1.575, 22.652], [5.688, 4.952, 15.033], [10.006, 2.659, 14.425], [9.888, 7.756, 15.868], [10.344, 4.407, 18.436], [3.345, 7.971, 22.228], [5.095, 1.575, 22.653], [1.748, 5.209, 19.036], [0.844, 9.548, 14.649], [10.345, 1.248, 20.841], [3.426, 4.777, 16.982], [6.32, 8.639, 16.592], [5.096, 6.825, 22.653], [3.312, 3.539, 18.49], [6.844, 9.221, 20.645], [10.344, 3.972, 20.647], [6.212, 3.477, 16.364], [6.924, 9.56, 18.376], [5.542, 1.714, 16.948], [6.846, 7.97, 22.228], [1.461, 10.47, 19.09], [4.189, 3.886, 14.306], [5.091, 4.016, 22.602], [8.592, 4.017, 22.603], [4.965, 6.81, 15.049], [6.845, 1.248, 20.842], [3.487, 1.906, 17.197], [8.598, 6.825, 22.654], [5.095, 0.135, 21.128], [8.384, 8.105, 17.971], [8.536, 5.207, 19.005], [3.345, 3.971, 20.643], [10.166, 8.856, 18.421], [6.698, 4.429, 18.323], [1.594, 0.136, 21.126], [5.178, 5.346, 19.024], [5.095, 5.386, 21.129], [5.094, 9.265, 22.602], [8.594, 0.136, 21.128], [6.845, 3.97, 20.645], [8.872, 5.378, 13.937], [3.054, 9.256, 18.558], [1.593, 9.266, 22.599], [7.086, 5.752, 16.548], [9.193, 2.806, 17.953], [3.345, 9.22, 20.644], [10.345, 2.721, 22.229], [2.125, 6.263, 17.147], [1.594, 5.386, 21.129], [1.594, 6.825, 22.654], [5.34, 2.795, 18.66], [1.411, 7.89, 18.378], [1.094, 10.125, 16.003], [0.393, 5.347, 16.839], [6.934, 4.389, 13.475], [3.328, 0.714, 16.267], [0.472, 2.172, 14.806], [1.292, 2.752, 18.501], [8.173, 4.725, 13.192], [7.467, 7.907, 13.979], [2.55, 9.94, 16.629]]}, "structure_after_r2SCAN": {"cell_angstrom": [10.5, 10.5, 28.0], "elements": "O O Si O O O O O O O Si O O O Si Si O O Si Si O O Si Si O O Si O Si Si O Si Si Si Si Si O Si Si O Si O Si O O O O O Si O O O O O O Si O O O O O O O Si O O Si O O O O O Hf O O Hf O O O O O Hf Hf Hf O Hf O O O O Hf O O O Hf O O Hf Hf O O O O O O O Hf O O O Hf Hf Hf O O O O O O O O Hf O O O Hf Hf Hf O Hf O Hf O O Hf O O O O Hf Hf Hf O O O Be O O Be C O C O O", "tags": "0101110100101101000010010111110001110000000001010000111101111101111110002112122122111122222122111122112112122111211221212211211212222112112212211111111111", "positions_angstrom": [[8.918, 8.432, 8.525], [1.451, 1.649, 14.708], [9.775, 1.052, 7.291], [8.177, 10.285, 10.236], [9.693, 7.89, 10.861], [5.756, 0.304, 11.118], [4.837, 8.443, 8.123], [0.146, 7.179, 13.21], [6.283, 1.078, 8.739], [0.777, 1.049, 6.704], [6.551, 8.033, 12.433], [5.702, 6.305, 5.695], [0.914, 0.106, 10.964], [4.726, 6.572, 10.064], [7.134, 6.383, 6.567], [2.191, 9.598, 11.191], [3.78, 4.45, 5.44], [2.109, 9.531, 5.579], [1.842, 8.138, 6.42], [5.511, 2.351, 8.093], [3.17, 10.068, 12.401], [2.535, 3.349, 7.393], [4.111, 5.93, 6.09], [7.877, 3.875, 10.55], [6.579, 3.515, 7.87], [1.717, 8.06, 11.324], [0.561, 1.404, 10.026], [4.393, 4.399, 11.646], [0.732, 8.006, 14.449], [8.502, 8.681, 10.097], [4.159, 5.885, 7.714], [8.142, 3.76, 7.592], [2.794, 3.078, 8.962], [1.235, 4.065, 11.128], [3.766, 3.292, 12.656], [0.401, 7.14, 11.635], [8.94, 2.442, 6.992], [2.239, 0.499, 6.277], [9.228, 8.556, 6.934], [8.087, 7.658, 6.165], [5.133, 6.892, 8.558], [8.111, 5.044, 6.567], [3.501, 2.99, 6.129], [4.367, 2.756, 9.162], [4.866, 2.257, 6.619], [0.176, 2.815, 10.804], [2.849, 6.98, 5.772], [6.597, 4.827, 10.426], [3.508, 9.333, 8.452], [3.264, 0.193, 7.558], [6.653, 6.576, 8.109], [2.259, 8.384, 7.989], [7.161, 8.162, 10.91], [4.904, 0.34, 15.084], [4.339, 1.762, 12.535], [4.693, 0.165, 12.324], [0.204, 7.961, 6.477], [2.207, 4.276, 9.84], [7.521, 2.299, 10.721], [5.801, 6.599, 12.313], [5.437, 9.226, 12.976], [2.148, 3.436, 12.341], [8.663, 4.085, 9.103], [6.962, 0.86, 10.21], [3.291, 9.677, 9.988], [8.565, 4.406, 11.993], [5.374, 5.566, 11.157], [1.983, 1.741, 9.354], [0.6, 5.549, 11.3], [9.102, 10.183, 6.682], [2.8, 1.732, 5.346], [9.939, 0.973, 8.911], [10.549, 7.951, 21.665], [5.156, 10.205, 18.233], [7.355, 0.573, 16.788], [7.048, 2.703, 21.668], [10.666, 10.453, 16.479], [1.802, 3.996, 22.04], [3.549, 1.228, 20.278], [4.007, 7.829, 16.955], [10.547, 9.203, 20.082], [3.549, 2.702, 21.666], [4.655, 8.621, 15.196], [10.57, 1.351, 17.938], [2.156, 7.4, 14.965], [8.046, 7.257, 15.459], [8.799, 1.558, 22.092], [3.549, 6.479, 20.28], [7.05, 6.478, 20.28], [8.797, 9.246, 22.04], [8.799, 5.366, 20.567], [9.055, 10.394, 18.505], [10.55, 6.48, 20.276], [1.798, 1.556, 22.09], [5.412, 4.926, 15.018], [10.015, 2.519, 13.766], [10.088, 7.881, 15.659], [10.576, 4.394, 17.862], [3.549, 7.952, 21.667], [5.298, 1.556, 22.091], [2.001, 5.216, 18.466], [0.921, 9.553, 14.117], [10.548, 1.229, 20.279], [3.777, 4.86, 16.45], [6.486, 8.578, 16.063], [5.299, 6.806, 22.092], [3.545, 3.544, 17.977], [7.048, 9.202, 20.083], [10.548, 3.953, 20.085], [6.425, 3.387, 16.036], [7.108, 9.494, 17.827], [5.742, 1.62, 16.573], [7.05, 7.951, 21.667], [1.665, 10.514, 18.524], [4.109, 3.739, 14.133], [5.295, 3.997, 22.04], [8.795, 3.998, 22.042], [4.945, 6.802, 14.637], [7.049, 1.229, 20.28], [3.662, 1.958, 16.641], [8.801, 6.806, 22.092], [5.299, 0.116, 20.567], [8.491, 8.008, 17.511], [8.769, 5.182, 18.455], [3.548, 3.952, 20.082], [10.31, 8.824, 17.698], [6.92, 4.351, 17.885], [1.798, 0.116, 20.564], [5.325, 5.247, 18.502], [5.298, 5.366, 20.567], [5.298, 9.246, 22.04], [8.797, 0.117, 20.567], [7.048, 3.951, 20.084], [8.602, 5.543, 13.925], [3.226, 9.321, 17.993], [1.797, 9.247, 22.038], [7.021, 5.768, 16.261], [9.411, 2.809, 17.386], [3.549, 9.201, 20.082], [10.549, 2.702, 21.668], [2.37, 6.333, 16.674], [1.798, 5.366, 20.567], [1.798, 6.806, 22.092], [5.474, 2.701, 18.27], [1.602, 7.932, 17.848], [1.292, 10.264, 15.388], [0.65, 5.372, 16.289], [6.785, 4.362, 13.387], [3.55, 0.789, 15.686], [0.482, 2.091, 14.212], [1.501, 2.769, 17.97], [7.964, 4.795, 13.162], [7.608, 8.003, 13.636], [2.762, 10.006, 16.011]]}, "run_times": ["melt and quench of 2 cells with the learned potential PET-MAD, 64 runs (154 atoms): 2,190 to 4,213 s each on 4 vCPUs (AMD EPYC, Intel Xeon).", "r²SCAN relaxation, 121 runs (154 atoms): 111 to 4,008 s each on 16 vCPUs (AMD EPYC, Intel Xeon).", "HSE06 single point, 4 runs (154 atoms): 328 to 388 s each on 16 vCPUs (AMD EPYC)."]}